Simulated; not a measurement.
{"formula": "Tm3Rh4Ge13", "space_group": "Pm-3n", "property": "orbital make-up of the electronic states", "method": {"name": "r²SCAN, with Löwdin's projections of the states", "program": "our DFT code", "known_error": "In our tests on 61 crystals, our DFT code and VASP agreed within 0.05 eV on a centre and 1 point on a share nine times in ten, but another choice of orbitals often changes a share by 10 to 60% of itself, and typically moves a centre by 0.1 eV, or by 0.3 for an early metal's d and 0.7 for a metal's p."}, "notes": ["Our DFT code projects the states on free atoms' orbitals, made orthogonal by Löwdin's method, and our own script averages over energy, so counts and shares are approximate.", "A shell's centre is the mean energy of the middle 80% of its filled states, over all its element's atoms, and its marks are the means around their 10% and 90% points. Its count includes its share of the bonds, so a formally empty shell has one too.", "Energies are from the Fermi level, and states are counted down to −12 eV, or −17 for Tm 5d, Ge 4s and Ge 4p. A shell may have gaps between its marks, so its centre is a mean and needn't be a level. Weight in a distant band can pull a mark far out, and the centre too.", "Densities of states are of both spins, and are converged to about 5%, except beside narrow peaks and in dips. Those at the Fermi level are averaged over about 0.1 eV, so beside a steep edge they take in its tail.", "The rest of the states lies in shells that aren't named, such as most elements' outer s, or in no orbital, as between the atoms. Most metals' empty p shells aren't projected on, so their neighbours' counts and shares take in part of that weight.", "The d shell of Tm is wide enough to take in part of the neighbours' states, so its weight in the filled states and at the Fermi level can be too high.", "The remaining notes are on the crystal's structure and ground state.", "Tm is calculated as trivalent, with its 4f electrons held in the core, so their moment and levels are left out. Its PAW file is pslibrary's, regenerated with an added f projector that was set by agreement with VASP."], "structure": {"cell": {"a": 8.913}, "sites": [["Tm", "6c", 0.25, 0, 0.5], ["Rh", "8e", 0.25, 0.25, 0.25], ["Ge", "2a", 0, 0, 0], ["Ge", "24k", 0, 0.1462, 0.3104]], "relaxed_in": "r²SCAN", "starting_structure": "a calculated one from the Materials Project"}, "values": {"filled_shells": {"Tm 5d": {"electrons_per_atom": 2.2, "centre_eV": -3.7, "lower_mark_eV": -9.4, "upper_mark_eV": -0.8}, "Rh 4d": {"electrons_per_atom": 8.3, "centre_eV": -3.57, "lower_mark_eV": -5.7, "upper_mark_eV": -1.7}, "Ge 4s": {"electrons_per_atom": 1.5, "centre_eV": -8.58, "lower_mark_eV": -11.4, "upper_mark_eV": -2.9}, "Ge 4p": {"electrons_per_atom": 2.6, "centre_eV": -3.66, "lower_mark_eV": -8.5, "upper_mark_eV": -0.8}}, "states_at_the_fermi_level_per_eV_per_atom": 0.27, "mean_states_per_eV_per_atom_in_ranges_from_the_fermi_level": {"−1.5 to 0 eV": 0.37, "−0.3 to 0 eV": 0.34, "0 to 0.3 eV": 0.25, "0 to 1.5 eV": 0.35}, "shares_at_the_fermi_level_percent": {"Ge 4p": 57, "Tm 5d": 14, "Rh 4d": 14, "Ge 4s": 9, "the rest": 6}, "states_at_the_fermi_level_per_eV_per_atom_of_its_element": {"Tm 5d": 0.26, "Rh 4d": 0.19, "Ge 4s": 0.038, "Ge 4p": 0.24}}, "ground_state": {"method": "r²SCAN", "program": "our DFT code", "energy_above_hull_meV_per_atom": 77, "magnetic_order_without_4f_moments": "none"}, "notes_on_the_results": {"notes": ["Within 1.5 eV of the Fermi level the density of states, per eV and atom and averaged over about 0.1 eV, is highest (0.66) at the upper end of that range. Within 1.5 eV of the Fermi level it is lowest (0.21) at +0.60 eV."]}, "run_times": {"this_property": ["Our DFT code, r²SCAN single point with density of states (40 atoms, 4×4×4 k-mesh, 8×8×8 k-mesh for the density of states): 2.7 min on 16 vCPUs (Intel Xeon)."]}}